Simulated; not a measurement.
{"formula": "LaYRh", "space_group": "P2_1/c", "property": "optical response and colour of a metal", "method": {"name": "r²SCAN", "program": "dft", "known_error": "In our tests on 21 metals, its reflectance near 633 nm missed the measured one by 4 percentage points in the median, but by 19 to 28 in copper, TiN and AuAl₂, and in an earlier test by 38 in VN."}, "notes": ["The spectrum is that of independent particles, without local fields or spin–orbit coupling. The free electrons' damping isn't calculated, but taken as 0.1 eV. The transitions between bands are smeared by 0.1 eV, and their lifetimes, which would smooth peaks and dips, are left out.", "A reflectance is a flat surface's at normal incidence, and the colour is that of its mirror reflection in daylight. They and ε are means over polarisations. The film is free-standing and has that mean ε, and the sunlight is AM1.5G. The sphere is far smaller than the wavelength, and a value for a range is a mean over photon energy. The dip is the lowest clear local minimum from 390 to 750 nm, and its place is only rough.", "r²SCAN misplaces the f levels of La, so the transitions from or to them are unreliable.", "The lowest plasmon is taken as the first energy at which ε₁ rises through zero with an ε₂ under 2, or under 5 if that zero is sharp. The strongest peak of energy loss can lie far higher. Over 8 eV ε₁ often grazes zero, so the plasmon can be many eV wide, and another zero could have counted. Its energy hasn't been tested against measurement."], "structure": {"cell": {"a": 6.616, "b": 7.022, "c": 10.249, "beta": 130.03}, "sites": [["La", "4e", 0.1458, 0.079, 0.3849], ["Y", "4e", 0.375, 0.5756, 0.6151], ["Rh", "4e", 0.3553, 0.747, 0.3554]], "relaxed_in": "r²SCAN", "starting_structure": "a calculated one from the Alexandria database"}, "values": {"unscreened_plasma_energy_of_free_electrons_eV": 2.29, "least_unscreened_plasma_energy_over_polarisations_eV": 2.02, "polarisation_of_plasmon_and_onset": "in the direction in which the crystal conducts best", "lowest_plasmon_eV": 11.01, "interband_onset_eV": null, "reflectance_percent": {"450 nm": 41, "550 nm": 47, "633 nm": 55, "650 nm": 55}, "permittivity_at_633_nm": {"ε1": -3.5, "ε2": 16}, "dip_in_reflectance": {"wavelength_nm": 470, "reflectance_percent": 41}, "interband_ε2": {"0.5 eV": 59, "0.75 eV": 41, "1 eV": 34, "1.25 eV": 27, "1.5 eV": 21, "2 eV": 15, "3 eV": 12, "5 eV": 6.0}, "plasmonic_quality_−ε1/ε2_at_633_nm": 0.21, "colour_CIELAB": {"L*": 75, "a*": 5, "b*": 8, "C*": 9}, "sunlight_absorbed_by_an_opaque_piece_percent": 46, "daylight_through_a_10_nm_film_percent": 35, "width_of_hyperbolic_range_eV": 0.0, "absorption_of_a_small_sphere_in_water_um2_per_um3": {"400 to 700 nm": 20, "700 to 1350 nm": 6.0}, "mean_interband_ε2_from_800_to_2500_nm": 35}, "ground_state": {"method": "r²SCAN", "program": "dft", "energy_above_hull_meV_per_atom": 63, "magnetic_order": "none"}, "notes_on_the_results": {"notes": ["The free electrons' plasma energy is 2.29 eV (2.5 at 18° from a, 2.3 along b and 2.0 at 23° from c). The plasmon is given for light polarised in the direction in which the crystal conducts best. That polarisation's ε₁ first rises through zero at 0.93 eV, but with an ε₂ of 32 that is too damped to count as a plasmon. The lowest zero that is sharp, or has little loss, is the plasmon at 11.01 eV.", "For light polarised in the direction in which the crystal conducts best, the ε₂ of the transitions between bands is already over 1 at 0.3 eV, the lowest energy that is looked at, so no onset is given. A clear window, in which it stays under 1 just above the plasmon, is looked for only where the plasmon lies under 5 eV.", "At 633 nm, depending on the polarisation, the reflectance runs from 53 to 56%, a contrast of 3 points.", "The absorption of a small sphere of it in water has no strong, clear peak between 0.5 and 5 eV, but rises to 87 μm² per μm³ by 5 eV. The sphere's plasmon needs ε₁ near −3.5 and a small ε₂.", "From 0.3 eV, the lowest energy that is looked at, to 1.54 eV, ε₁ is negative for one polarisation and positive for another, and that is the widest of several such stretches. But to count as hyperbolic it has to be larger in size than ε₂ in both, and no such range is 0.05 eV wide. Within that stretch it comes nearest at 0.55 eV, where ε is −13 + 61i nearly perpendicular to the bc plane and 7.9 + 57i along b."]}, "run_times": {"this_property": ["r²SCAN single point with independent-particle optics (12 atoms, 160 k-points, 80-point k-mesh for the optics, 266 bands, k·p interpolation between the k-points): 2.0 min on 16 vCPUs (Intel Xeon)."]}}